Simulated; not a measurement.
{"formula": "CaLaPTe", "space_group": "R3m", "property": "band gap under pressure", "method": {"name": "r²SCAN+rVV10, from cells of slightly less and more volume with the shape and atoms relaxed, at 0 K", "program": "dft", "known_error": "In our tests of r²SCAN on nine mostly stiff crystals without moments, the gap's dE/d ln V was on average 1.0 eV from the measured one and its dE/dP 7 meV per GPa, though a soft crystal's error per GPa can be many times that."}, "notes": ["The slopes leave out spin–orbit coupling, which can change them.", "The remaining notes are on the crystal's structure and ground state.", "Without spin–orbit coupling, a narrow gap in r²SCAN+rVV10 of a compound of Sb, Te, Hg or Tl can be too wide as well as too narrow.", "With spin–orbit coupling a gap in r²SCAN+rVV10 is usually too narrow, so it needn't be nearer the real one than the gap without."], "structure": {"cell": {"a": 4.367, "c": 21.616}, "sites": [["Ca", "3a", 0, 0, 0], ["La", "3a", 0, 0, 0.4789], ["P", "3a", 0, 0, 0.7426], ["Te", "3a", 0, 0, 0.2436]], "relaxed_in": "r²SCAN+rVV10", "starting_structure": "a calculated one from the Alexandria database"}, "values": {"gap_slope_with_pressure_meV_per_GPa": -44.6, "gap_slope_with_log_volume_eV": 2.47, "least_direct_gap_slope_with_log_volume_eV": 2.05, "hydrostatic_bulk_modulus_GPa": 55.4}, "ground_state": {"method": "r²SCAN+rVV10", "program": "dft", "energy_above_hull_meV_per_atom": 57, "band_gap_eV": 1.09, "band_gap_with_spin_orbit_eV": 0.92, "magnetic_order": "none"}, "notes_on_the_results": {"notes": ["With 2% less and more volume (steps of 0.02 in ln V), and the shape and atoms relaxed, the pressure changes by +1.15 and −1.06 GPa, which is a bulk modulus of 55.4 GPa. Each 1% of volume changes a by 0.32% and c by 0.36%.", "The r²SCAN+rVV10 gap changes by −51 meV when squeezed and by +48 meV when stretched, so dE/d ln V is 2.47 eV and dE/dP is −44.6 meV per GPa.", "The least direct gap changes by −42 meV when squeezed and by +40 meV when stretched, so its dE/d ln V is 2.05 eV and its dE/dP is −37.0 meV per GPa."]}, "run_times": {"this_property": ["r²SCAN+rVV10 relaxation in a fixed cell, 5 runs (4 atoms, 392 k-points): from 11 s (1 step) to 29 s (4 steps) on 4 vCPUs (AMD EPYC), summing to 1.8 min.", "r²SCAN+rVV10 single point with band energies, 3 runs (4 atoms, 108 k-points, bands at 39 k-points): 8 to 9 s each on 4 vCPUs (AMD EPYC), summing to 25 s.", "Together these used 9.0 vCPU-minutes."]}}